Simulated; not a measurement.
{"formula": "Hf4Co7Ge6", "space_group": "Im-3m", "property": "magnetic moments under pressure", "method": {"name": "r²SCAN, from cells of slightly less and more volume with the shape and atoms relaxed, at 0 K", "program": "dft", "known_error": "In our tests of r²SCAN on three strongly magnetic metals, the net moment's fall with pressure was within 12% of the measured one in two of them, but three times too small in YFe₂, and in 29 crystals whose d ln m/d ln V was 1 or more, another meta-GGA found no magnetic order in half, and typically differed by a factor of two in the rest."}, "notes": ["The values leave out spin–orbit coupling.", "The remaining notes are on the crystal's structure and ground state.", "r²SCAN can give a metal moments that are too large, or that the real one lacks, and can choose the wrong order."], "caution": "The crystal's structure or ground state is in some doubt; see the notes after the results.", "structure": {"cell": {"a": 7.8}, "sites": [["Hf", "8c", 0.25, 0.25, 0.25], ["Co", "2a", 0, 0, 0], ["Co", "12d", 0.25, 0, 0.5], ["Ge", "12e", 0.3164, 0, 0]], "relaxed_in": "r²SCAN", "starting_structure": "a calculated one from the Materials Project"}, "values": {"log_moment_slope_with_log_volume": 4.05, "hydrostatic_bulk_modulus_GPa": 174}, "ground_state": {"method": "r²SCAN", "program": "dft", "energy_above_hull_meV_per_atom": 0, "magnetic_order": "ferrimagnetic"}, "notes_on_the_results": {"notes": ["With 2% less and more volume (steps of 0.02 in ln V), and the shape and atoms relaxed, in the same magnetic order, the pressure changes by +3.64 and −3.32 GPa, which is a bulk modulus of 174 GPa.", "The integral of the spin density's size, which is 0.37 μB per atom, changes by −8.38% when squeezed and by +7.83% when stretched, so d ln m/d ln V is 4.05. The net moment changes by +0.003 and −0.004 μB per formula unit.", "The remaining notes are on the crystal's structure and ground state.", "In its magnetic order, a distortion strains the crystal by up to 0.2% and shifts atoms by up to 0.02 Å, which is averaged out in the structure that is given."]}, "run_times": {"this_property": ["r²SCAN relaxation in a fixed cell, 6 runs (34 atoms, 240 k-points, spin-polarised): from 3.7 min (2 steps) to 6.4 min (4 steps) on 16 vCPUs (AMD EPYC), summing to 28 min."]}}